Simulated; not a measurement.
{"formula": "BiPO4", "space_group": "P3_121", "property": "point defect", "of": {"defect": "O vacancy", "site": ["O", "6c", 0.158, 0.3931, 0.0382]}, "method": {"name": "r²SCAN supercell at one k-point, searched from several starting structures in PBEsol, corrected for its size, and set against HSE06's band edges", "program": "VASP 6.6.1, with our DFT code for the band edges and the permittivity, and pydefect 0.10.1 for the correction", "known_error": "Seven anion vacancies' levels were 0.6 eV from measured ones on average; formation energies were 0.5 eV off for Schottky and Frenkel pairs, nearly all in halides, and a like calculation of neutral oxygen vacancies was 0.8 eV off."}, "notes": ["The band edges are HSE06's, by our DFT code, 5.8 eV apart. Aligned by the mean electrostatic potential, HSE06's valence-band top lies 0.63 eV below r²SCAN's, and its conduction-band bottom 0.23 eV above r²SCAN's, whose gap is 4.91 eV with the supercell's settings. These values leave out spin–orbit coupling, which narrows the ground state's gap by 0.84 eV. Unless it is said below, a deep level stays put while those edges move, so its depth changes by that edge's shift.", "Only the nearest neighbours are listed, so longer bonds may be left out.", "The remaining notes are on the crystal's structure and ground state.", "A real form can lie above another if it is made at high pressure or temperature. DFT can also misrank two forms, as r²SCAN puts rutile above anatase, and hcp Co above bcc.", "With spin–orbit coupling a gap in r²SCAN is usually too narrow, so it needn't be nearer the real one than the gap without."], "caution": "Some of these results are doubtful; see the notes after them.", "values": {"stable_charges": null, "transition_levels": null, "formation_energy_with_fermi_level_at_valence_band_top_eV": null, "formation_energy_with_fermi_level_in_mid_gap_eV": null}, "structure": {"cell": {"a": 7.004, "c": 6.473}, "sites": [["Bi", "3a", 0.4847, 0, "1/3"], ["P", "3b", 0.4388, 0, "5/6"], ["O", "6c", 0.1231, 0.6237, 0.3268], ["O", "6c", 0.158, 0.3931, 0.0382]], "relaxed_in": "r²SCAN", "starting_structure": "a calculated one from the Materials Project"}, "ground_state": {"method": "r²SCAN", "program": "our DFT code", "energy_above_hull_meV_per_atom": 10, "magnetic_order": "none"}, "notes_on_the_results": {"notes": ["Charges from +2 to −4 were calculated, in a supercell of 54 atoms whose images lie 9.5 Å apart. There, at one mean-value k-point, away from Γ, VASP relaxed 14 defect structures with PBEsol, and then, with r²SCAN, the best at each charge that the defect held. A relaxation stops, often at its first step in the second functional, once it is predicted to gain under 4 meV more in the first or 8 meV in the second, and that gain is counted. One that runs out of steps may have up to 50 meV left. The size correction (after Kumagai and Oba) uses a static permittivity of 20 to 21 by axis. Of two sites it is on the one that is lowest at a charge of +2, by 1.20 eV in PBEsol. Its other charges were started only there, and on another site its levels may differ.", "The defect's levels aren't settled, since at a charge of −3 and −4 the whole cell rearranged. Started from the same rearrangement, the perfect supercell gains nothing that matters in PBEsol, so the rearrangement is the defect's own, and reaches too far for this cell.", "The study goes on without counting those runs of the defect, so none of the numbers below is settled. That leaves no calculated state at a charge of −3 and −4, though one there may be stable. It may lie far lower, so any formation energy below may be far too high, and any charge beyond those that were calculated is a guess. As the Fermi level rises through the gap, the defect's charge goes from +2 to 0, then −1, then −2. (+2/0) lies 3.05 eV above the valence-band top and 2.73 eV below the conduction-band bottom. It takes more than one electron at once (negative U), and there the charge +1 lies 0.73 eV higher. (0/−1) lies 4.68 eV above the valence-band top and 1.10 eV below the conduction-band bottom. (−1/−2) lies 5.06 eV above the valence-band top and 0.72 eV below the conduction-band bottom.", "At a charge of +2, one P atom nearby moves 1.0 Å away from the site, and then has 4 O at 1.50 to 1.69 Å. At a charge of 0, its nearest P (at first 1.54 Å away) moves about 0.25 Å inwards. At a charge of −1, with one unpaired electron and 65% of the atoms' spin on two Bi, its nearest P (at first 1.54 Å away) moves about 0.05 Å inwards. At a charge of −2, its nearest P (at first 1.54 Å away) moves about 0.15 Å inwards.", "Formation energy, not settled: 1.04 eV with the Fermi level in mid-gap (−4.73 eV at the valence-band top and −0.45 eV at the conduction-band bottom), under the conditions of growth that favour the defect most, with a chemical potential, counted from the element at 0 K, of −2.99 eV for O, in equilibrium with elemental Bi and solid Bi₂P₄O₁₃ from the Materials Project. Under the conditions that favour it least, it costs 1.89 eV more. Where the energy is below zero, the defect would form until it had moved the Fermi level.", "At a charge of −1 the defect can capture a hole from the valence-band top, which frees 4.68 eV. Its luminescence isn't settled, since its levels aren't, so these numbers are only for information. The atoms then move, by 8.2 amu^½ Å in mass-weighted distance, and give 1.53 eV to phonons, so the emission peaks at 3.14 eV. Of that relaxation, 0.44 eV is the correction for the cell's size, mostly for the ions' polarisation beyond it. The motion and its forces are only those within the cell. By the forces that set off that motion, the phonons' mean energy is 45 meV, and so the Huang–Rhys factor is 34. That makes the band 0.62 eV wide at half its height in the cold, and 0.74 eV at 300 K. The two states' parabolas cross 1.6 eV up, which is the classical barrier to capture without light. Any error in HSE06's gap passes into these energies.", "At a charge of −3 and −4 at least one starting structure didn't settle, or rearranged the whole cell, and is left out.", "These further numbers aren't settled. States at a charge of −3 and −4 aren't counted, since the whole cell rearranged. If they are counted, then by r²SCAN's own states, at +2, +1, 0, −1, −2, −3 and −4, (0/−4) lies 1.39 eV below the conduction-band bottom, and the uncounted state at a charge of −3 misses being stable by 1.82 eV.", "The remaining notes are on the crystal's structure and ground state.", "The crystal lies 10 meV per atom above another structure of this formula, one from the Materials Project in space group P2_1/c.", "Without spin–orbit coupling, a wide gap in r²SCAN of an oxide of Bi is typically within about 10% of the measured edge of absorption."]}, "run_times": {"this_property": ["Our DFT code, r²SCAN single point (18 atoms, 48 k-points): 12 s on 4 vCPUs (AMD EPYC).", "Our DFT code, HSE06 single point with band energies (18 atoms, 3×3×3 k-mesh, bands at 3 k-points): 53 s on 16 vCPUs (Intel Xeon).", "Our DFT code, r²SCAN single point with band energies (18 atoms, 80 k-points, bands at 4 k-points): 20 s on 4 vCPUs (Intel Xeon).", "Our DFT code, r²SCAN DFPT Γ-point phonons, permittivity and Born charges with their ground state (18 atoms, 48 k-points, further k-points of its own for the field's response): 47 s on 16 vCPUs (AMD EPYC).", "pydefect, finite-size charge corrections, 19 runs: 2 to 3 s each on 4 vCPUs, summing to 43 s.", "Its runs, timed or not, include those on the perfect crystal, and any on an element, but not those behind its hull of competing phases."]}}